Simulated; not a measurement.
{"formula": "Ba2HfO4", "space_group": "I4/mmm", "property": "point defect", "of": {"defect": "K on Ba's site"}, "method": {"name": "HSE06 supercell at one k-point, with the atoms held where r²SCAN left them after a search in PBEsol, and corrected for its size", "program": "VASP 6.6.1, with our DFT code for the band gap and the permittivities, and pydefect 0.10.1 for the correction", "known_error": "Only two deep acceptors' levels were checked, which were 0.06 and 0.13 eV deeper than measured; it binds localised holes less deeply than our study in r²SCAN, by up to 2 eV in the widest gaps."}, "notes": ["Charges from +1 to −1 were calculated, in a supercell of 63 atoms whose images lie 11.1 Å apart. There, at one mean-value k-point, away from Γ, VASP relaxed eight defect structures with PBEsol, and then, with r²SCAN, the best at each charge that the defect held. A relaxation stops, often at its first step in the second functional, once it is predicted to gain under 4 meV more in the first or 8 meV in the second, and that gain is counted. One that runs out of steps may have up to 50 meV left. The size correction (after Kumagai and Oba) uses a static permittivity of 19 to 34 by axis.", "VASP then ran HSE06 on three of the defect's structures and on the perfect cell, with the atoms held. Those are the states that were stable in r²SCAN or might become so, and the hybrid hasn't tested any other charge. The valence-band top is the perfect cell's highest level, moved by r²SCAN's step from its k-point to the true top, and the gap of 4.9 eV is HSE06's by our DFT code. These values leave out spin–orbit coupling, which hardly changes the ground state's gap.", "This K has no valence electron left to give once the defect's charge is −1, so at +1 the further holes are on the host's atoms, some of which may have formed a new bond. Only the nearest neighbours are listed, so longer bonds may be left out.", "The remaining notes are on the crystal's structure and ground state.", "The gap in r²SCAN is typically 20 to 30% too narrow, by our tests."], "caution": "Some of these results are doubtful; see the notes after them.", "structure": {"cell": {"a": 4.166, "c": 13.482}, "sites": [["Ba", "4e", 0, 0, 0.3524], ["Hf", "2a", 0, 0, 0], ["O", "4c", 0, 0.5, 0], ["O", "4e", 0, 0, 0.1561]], "relaxed_in": "r²SCAN", "starting_structure": "a calculated one from the Materials Project"}, "values": {"host_band_gap_eV": 4.85, "stable_charges": [1, -1], "further_charges_may_be_stable": true, "transition_levels": [{"charges": "+1/-1", "above_valence_band_eV": 0.55, "below_conduction_band_eV": 4.3}]}, "ground_state": {"method": "r²SCAN", "program": "our DFT code", "energy_above_hull_meV_per_atom": 0, "magnetic_order": "none"}, "notes_on_the_results": {"notes": ["As the Fermi level rises through the gap, the defect's charge goes from +1 to −1. (+1/−1) lies 0.55 eV above the valence-band top and 4.30 eV below the conduction-band bottom. It takes more than one electron at once, but there the charge 0 lies 0.01 eV higher, so near that a negative U isn't shown.", "Counting from the valence-band top, the study from r²SCAN's energies, in the same gap, has (+1/0) unsettled at 0.07 eV; (0/−1) at 0.81 eV. That study's energy at a charge of 0 isn't plain r²SCAN's, whose self-interaction tends to spread a carrier. The trapped hole's energy is taken from its orbital, as calculated in the same structure without that carrier.", "At a charge of −1, it has 9 O at 2.70 to 3.09 Å, where Ba had 9 O at 2.65 to 2.95 Å. At a charge of +1, it has 9 O at 2.87 to 3.28 Å and 2 Hf at 3.49 Å, where Ba had 9 O at 2.65 to 2.95 Å and 2 Hf at 3.56 Å, and one O atom has moved 1.2 Å off its site.", "At a charge of +1, HSE06 leaves a force of 0.9 eV/Å, net of any in the perfect cell, on an atom, so that state might gain up to some tenths of an eV by relaxing. With self-interaction taken out, the study in r²SCAN traps a hole 0.81 eV from the valence-band top, at a charge of 0. Methods can differ by half an eV or more on such a carrier, even on one structure.", "HSE06 often makes so wide a gap too narrow, by a few tenths of an eV or, in the widest, by over 2 eV, so levels may lie further from one edge or both than is given, and one just inside the true gap may be missed."]}, "run_times": {"this_property": ["Our DFT code, r²SCAN single point (7 atoms, 72 k-points): 5 s on 4 vCPUs (AMD EPYC).", "Our DFT code, HSE06 single point with band energies (7 atoms, 75 k-points, bands at 6 k-points): 46 s on 16 vCPUs (AMD EPYC).", "Our DFT code, r²SCAN single point with band energies (7 atoms, 147 k-points, bands at 4 k-points): 6 s on 4 vCPUs (AMD EPYC).", "Our DFT code, r²SCAN DFPT Γ-point phonons, permittivity and Born charges with their ground state (7 atoms, 72 k-points, further k-points of its own for the field's response): 35 s on 4 vCPUs (AMD EPYC).", "pydefect, finite-size charge corrections, 17 runs: 2 to 3 s each on 4 vCPUs (AMD EPYC), summing to 44 s.", "Its runs, timed or not, include those on the perfect crystal, and the semilocal search for the defect's structures."]}}